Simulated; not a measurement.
{"formula": "SrZrAs2", "space_group": "R3m", "property": "Bader charges", "method": {"name": "r²SCAN+rVV10, with Bader's analysis of the density", "program": "our DFT code", "known_error": "In our tests on over 100 crystals, our DFT code's and VASP's mean charges of an element differed by 0.01 e in the median, and by about 0.3 e at most, in perchlorates, where our DFT code's match a calculation with all the electrons."}, "notes": ["Sites are numbered by element in the order of the structure's list, and are given only where an element's atoms differ by 0.05 e or more.", "A Bader charge is not an oxidation state: in a salt it's usually smaller, and in an alloy it also counts how the atoms share the space.", "Our own script averages the atoms' charges, and gives any maximum of the density on a bond between two like atoms of a non-metal or metalloid to those atoms.", "Electrons between the atoms, as in an electride, count as an atom's unless the density has a maximum there."], "values": {"mean_charges_e": {"Sr": 1.38, "Zr": 1.83, "As": -1.6}, "charges_of_unlike_sites_e": {"As1": -1.63, "As2": -1.57}, "mean_basin_volumes_Å3": {"Sr": 19.8, "Zr": 14.7, "As": 32.8}}, "structure": {"cell": {"a": 3.996, "c": 21.725}, "sites": [["Sr", "3a", 0, 0, 0], ["Zr", "3a", 0, 0, 0.171], ["As", "3a", 0, 0, 0.5732], ["As", "3a", 0, 0, 0.7658]], "relaxed_in": "r²SCAN+rVV10", "starting_structure": "a calculated one from the Alexandria database"}, "ground_state": {"method": "r²SCAN+rVV10", "program": "our DFT code", "energy_above_hull_meV_per_atom": 81, "magnetic_order": "none"}, "notes_on_the_results": {"notes": ["The remaining notes are on the crystal's structure and ground state.", "The crystal lies 81 meV per atom above another structure of this formula, one from Alexandria in space group R-3m."]}, "run_times": {"this_property": ["Our DFT code, r²SCAN+rVV10 single point with Bader charges (4 atoms, 2,646 k-points): 54 s on 4 vCPUs (Intel Xeon)."]}}